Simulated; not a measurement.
{"formula": "Ta2O5", "space_group": "C2/c", "property": "point defect", "of": {"defect": "interstitial Zn"}, "method": {"name": "HSE06 supercell at one k-point, with the atoms relaxed from where r²SCAN left them after a search in PBEsol, and corrected for its size, with r²SCAN's changes of energy in a larger supercell of 168 atoms", "program": "VASP 6.6.1, with our DFT code for the band gap and the permittivities, and pydefect 0.10.1 for the correction", "known_error": "This sort of defect wasn't checked systematically, but donors' levels deeper than 0.1 eV were 0.3 eV from measured ones on average, and anion vacancies' 0.5 eV; those tests had no larger supercell and no relaxation in the hybrid. This method failed a later check on impurities of many sorts, though it would have passed without the cases in Ge. It missed 11 of 52 measured levels, and we allowed at most a fifth. With each missed one put at a band edge, it was off by 17% of the gap on average, and a guess of mid-gap by 24%. That leaves out 54 more, which it hadn't settled or hadn't been run for. Of the 33 in hosts other than Ge it missed 2, and was off by 9%, against that guess's 24%."}, "notes": ["Charges from +2 to 0 were calculated, in a supercell of 70 atoms whose images lie 9.7 Å apart. There, at one mean-value k-point, away from Γ, VASP relaxed 18 defect structures with PBEsol, and then, with r²SCAN, the best at each charge that the defect held. A relaxation stops, often at its first step in the second functional, once it is predicted to gain under 4 meV more in the first or 8 meV in the second, and that gain is counted. One that runs out of steps may have up to 50 meV left. The size correction (after Kumagai and Oba) uses a static permittivity of 20 to 47 by axis.", "Each charge's spin was chosen at a k-point that splits degenerate levels, and in PBEsol unless another came close there, so a higher one may be the true one. Only its likeliest places were calculated, so a lower one may have been missed. Only the nearest neighbours are listed, so longer bonds may be left out.", "In such a compound of Ta, HSE06's gap may be too wide as well as too narrow, and the levels' depths err with it.", "The remaining notes are on the crystal's structure and ground state.", "In a wide-gap oxide of Ti, V, Nb, Ta, Mo or W, the gap in r²SCAN is typically 0 to 15% below the measured edge of absorption, by our tests."], "caution": "Some of these results are doubtful; see the notes after them.", "values": {"host_band_gap_eV": 4.7, "stable_charges": [2, 1, 0], "further_charges_may_be_stable": true, "transition_levels": [{"charges": "+2/+1", "above_valence_band_eV": null, "below_conduction_band_eV": null}, {"charges": "+1/0", "above_valence_band_eV": null, "below_conduction_band_eV": null}]}, "structure": {"cell": {"a": 12.82, "b": 4.867, "c": 5.534, "beta": 103.83}, "sites": [["Ta", "8f", 0.1403, 0.2463, 0.2653], ["O", "4e", 0, 0.1032, 0.25], ["O", "8f", 0.1103, 0.4452, 0.975], ["O", "8f", 0.2049, 0.0707, 0.6276]], "relaxed_in": "r²SCAN", "starting_structure": "a calculated one from the Open Quantum Materials Database"}, "ground_state": {"method": "r²SCAN", "program": "our DFT code", "energy_above_hull_meV_per_atom": 0, "magnetic_order": "none"}, "notes_on_the_results": {"notes": ["VASP then relaxed the perfect cell and two of the defect's structures in HSE06, on the same lattice. The perfect cell's atoms moved by up to 0.04 Å, which gained 0.08 eV, and the defect's structures were given the same moves beforehand. The valence-band top is the perfect cell's highest level, moved by r²SCAN's step from its k-point to the true top. The gap of 4.70 eV is HSE06's by our DFT code on r²SCAN's structure, plus the 0.01 eV by which relaxing widened it at the cell's k-point. These values leave out spin–orbit coupling, which narrows the ground state's gap by 0.04 eV.", "A carrier is widely spread in the hybrid. In so small a cell its exchange with itself and the size correction then make its level too deep, so that isn't settled.", "With r²SCAN, VASP also relaxed the states that are stable or nearly so in a larger supercell, of 168 atoms whose images lie 12.8 Å apart, and corrected them likewise. That changed their energies by +0.01 eV at +2 and −0.10 eV at +1. HSE06 wasn't run in that cell, and its energies at those charges are given the same changes. A still larger cell might move a level by up to as much again, either way.", "As the Fermi level rises through the gap, the defect's charge goes from +2 to +1, then 0. (+2/+1) isn't settled, and came out 4.32 eV above the valence-band top and 0.39 eV below the conduction-band bottom. (+1/0) isn't settled: at a charge of 0, a further electron may well be held like the one before it, but this method can't show by how much. It isn't known whether the defect can turn negative.", "Counting from the valence-band top, the study from r²SCAN's energies, in HSE06's gap of 4.69 eV on r²SCAN's structure, has (+2/+1) at 4.21 eV; (+1/0) not settled. That study's energy at a charge of +1 isn't plain r²SCAN's, whose self-interaction tends to spread a carrier. The trapped electron's energy is taken from its orbital, as calculated in the same structure without that carrier. Not all of that study's levels are settled.", "At a charge of +2, it has 4 O at 1.94 to 2.10 Å. At a charge of +1, with one unpaired electron and 38% of the atoms' spin on one Ta, it has 5 O at 1.93 to 2.34 Å.", "The defect's own relaxation in HSE06 gained 0.01 eV at +2 and 0.06 eV at +1. At a charge of +1 a carrier has a wide orbital, which in so small a cell gains up to 0.16 eV too much by exchange with itself, so it may be bound that much less. With self-interaction taken out, the study in r²SCAN traps an electron 0.48 eV from the conduction-band bottom, at a charge of +1. Methods can differ by half an eV or more on such a carrier, even on one structure.", "The following capture's numbers are only for information, and aren't settled, since its level isn't. At a charge of +1 the defect can capture a hole from the valence-band top, which frees 4.32 eV. The atoms then move, by 1.4 amu^½ Å in mass-weighted distance, and give 0.48 eV to phonons, so the emission peaks at 3.84 eV. Of that relaxation, 0.25 eV is the correction for the cell's size, mostly for the ions' polarisation beyond it. The motion and its forces are only those within the cell. By the forces that set off that motion, the phonons' mean energy is 84 meV, and so the Huang–Rhys factor is 5.7. That makes the band 0.47 eV wide at half its height in the cold, and 0.49 eV at 300 K. The two states' parabolas cross 7.7 eV up, which is the classical barrier to capture without light. Any error in HSE06's gap passes into these energies.", "The functionals r²SCAN, HSE06 and DD-RSH-CAM agree that this defect can turn positive (a donor level), but not on its charges: in r²SCAN it is stable at a charge of +2 and +1; in HSE06 and DD-RSH-CAM at +2, +1 and 0. A level counts here however deep it is, and needn't dope the crystal. In r²SCAN a state at a disputed charge isn't counted, so that difference may not be real. Further charges may be stable in each. No level has a value in two of them. These results aren't independent: each hybrid starts from r²SCAN's structures and spins and tries no other charge, and r²SCAN takes HSE06's band edges.", "Across a series of dopants between the atoms in this crystal, r²SCAN, HSE06 and DD-RSH-CAM mostly agree on the trend of the levels that all three give as values. Among 7 dopants, 13 pairs of those levels have the same charges and lie at least 5% of the gap apart in some functional, and all three put 11 of these pairs in the same order. That leaves out any level that one of them doesn't settle, on which they may agree less. On whether a dopant can turn positive, negative, both or neither anywhere in the gap, they agree for 6 of the 6 whose stable charges all three give."]}, "run_times": {"this_property": ["Our DFT code, r²SCAN single point (14 atoms, 60 k-points): 4 s on 4 vCPUs (AMD EPYC).", "Our DFT code, HSE06 single point with band energies (14 atoms, 36 k-points, bands at 7 k-points): 61 s on 16 vCPUs (AMD EPYC).", "Our DFT code, r²SCAN single point with band energies (14 atoms, 120 k-points, bands at 4 k-points): 8 s on 4 vCPUs (AMD EPYC).", "Our DFT code, r²SCAN DFPT Γ-point phonons, permittivity and Born charges with their ground state (14 atoms, 60 k-points, further k-points of its own for the field's response): 23 s on 16 vCPUs (AMD EPYC).", "pydefect, finite-size charge corrections, 24 runs: 2 to 6 s each on 4 vCPUs (AMD EPYC), summing to 68 s.", "Its runs, timed or not, include those on the perfect crystal, and the semilocal search for the defect's structures."]}}